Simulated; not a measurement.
{"formula": "Eu2NiH6", "space_group": "I4/mmm", "property": "band gap", "method": {"name": "HSE06, without phonons or spin–orbit coupling", "program": "dft", "known_error": "In our tests HSE06 closed several narrow gaps, of up to 0.3 eV, and an optical one of 0.75 eV. A zero can also be false where the real crystal has a lower symmetry."}, "notes": ["The run keeps the crystal's symmetry, so it could miss a gap that needs orbitals or charges to order.", "The remaining notes are on the crystal's structure and ground state.", "r²SCAN puts Eu's filled 4f levels too high, which narrows the gap of a compound of divalent Eu or closes it, and its volume can be 5% too small.", "r²SCAN can choose the wrong magnetic order in a metal."], "structure": {"cell": {"a": 3.641, "c": 13.509}, "sites": [["Eu", "4e", 0, 0, 0.3587], ["Ni", "2a", 0, 0, 0], ["H", "4c", 0, 0.5, 0], ["H", "4d", 0, 0.5, 0.25], ["H", "4e", 0, 0, 0.116]], "relaxed_in": "r²SCAN", "starting_structure": "a calculated one, made by putting other elements into a structure from the Materials Project or the Crystallography Open Database and relaxing it with the learned potential PET-OMat"}, "values": {"band_gap_eV": 0.0}, "ground_state": {"method": "r²SCAN", "program": "dft", "energy_above_hull_meV_per_atom": 0, "band_gap_eV": 0.0, "magnetic_order": "ferromagnetic"}, "notes_on_the_results": {"notes": ["Neither spin has a gap at the Fermi level in HSE06."]}, "run_times": {"this_property": ["HSE06 single point with band energies, 2 runs (9 atoms, 243 k-points, bands at 11 k-points, spin-polarised): 26 to 61 s each on 16 vCPUs (Intel Xeon).", "PBEsol+U single point, 2 runs (9 atoms, 32 k-points, spin-polarised): 8 s each on 4 vCPUs (Intel Xeon).", "PBEsol+U search for the lowest filling of the orbitals (9 atoms, 32 k-points, spin-polarised, light settings): 26 s on 4 vCPUs (Intel Xeon).", "Together these used 26 vCPU-minutes."]}}